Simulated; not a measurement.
{"formula": "MnCuAuZn", "space_group": "F-43m", "property": "optical response and colour of a metal", "method": {"name": "r²SCAN", "program": "dft", "known_error": "In our tests on 21 metals, its reflectance near 633 nm missed the measured one by 4 percentage points in the median, but by 19 to 28 in copper, TiN and AuAl₂, and in an earlier test by 38 in VN."}, "notes": ["The spectrum is that of independent particles, without local fields or spin–orbit coupling. The free electrons' damping isn't calculated, but taken as 0.1 eV. The transitions between bands are smeared by 0.1 eV, and their lifetimes, which would smooth peaks and dips, are left out.", "A reflectance is a flat surface's at normal incidence, and the colour is that of its mirror reflection in daylight. They and ε are means over polarisations. The film is free-standing and has that mean ε, and the sunlight is AM1.5G. The sphere is far smaller than the wavelength, and a value for a range is a mean over photon energy. The dip is the lowest clear local minimum from 390 to 750 nm, and its place is only rough.", "r²SCAN puts the filled d bands of Cu and Au too high, so any transitions from them begin too low, in a true metal by some tenths of an eV. These are the figures of the magnetic order that is given, and can change much with that order. The plasma energy and colour can be far off if the moments are false.", "The lowest plasmon is taken as the first energy at which ε₁ rises through zero with an ε₂ under 2, or under 5 if that zero is sharp. The strongest peak of energy loss can lie far higher. Over 8 eV ε₁ often grazes zero, so the plasmon can be many eV wide, and another zero could have counted. Its energy hasn't been tested against measurement.", "The remaining notes are on the crystal's structure and ground state.", "r²SCAN can give a metal moments that are too large, or that the real one lacks, and can choose the wrong order."], "values": {"unscreened_plasma_energy_of_free_electrons_eV": 7.71, "lowest_plasmon_eV": 12.57, "interband_onset_eV": null, "reflectance_percent": {"450 nm": 34, "550 nm": 69, "633 nm": 82, "650 nm": 83}, "permittivity_at_633_nm": {"ε1": -12, "ε2": 5.2}, "dip_in_reflectance": {"wavelength_nm": 470, "reflectance_percent": 32}, "interband_ε2": {"0.5 eV": 58, "0.75 eV": 16, "1 eV": 13, "1.25 eV": 23, "1.5 eV": 8.9, "2 eV": 4.3, "3 eV": 7.6, "5 eV": 7.0}, "plasmonic_quality_−ε1/ε2_at_633_nm": 2.4, "colour_CIELAB": {"L*": 85, "a*": 3, "b*": 34, "C*": 34}, "sunlight_absorbed_by_an_opaque_piece_percent": 25, "daylight_through_a_10_nm_film_percent": 56, "absorption_of_a_small_sphere_in_water_um2_per_um3": {"400 to 700 nm": 31, "700 to 1350 nm": 2.1}, "mean_interband_ε2_from_800_to_2500_nm": 19}, "structure": {"cell": {"a": 6.148}, "sites": [["Mn", "4a", 0, 0, 0], ["Cu", "4c", 0.25, 0.25, 0.25], ["Au", "4d", 0.75, 0.75, 0.75], ["Zn", "4b", 0.5, 0.5, 0.5]], "relaxed_in": "r²SCAN", "starting_structure": "a calculated one from the Open Quantum Materials Database"}, "ground_state": {"method": "r²SCAN", "program": "dft", "energy_above_hull_meV_per_atom": 59, "magnetic_order": "ferromagnetic"}, "notes_on_the_results": {"notes": ["The mean ε₁ first rises through zero at 2.63 eV, but with an ε₂ of 5.5 that is too damped to count as a plasmon. The lowest zero that is sharp, or has little loss, is the plasmon at 12.57 eV.", "Up to 8 eV, the mean ε₂ of the transitions between bands has local peaks of 24 at 1.2 eV and 11 at 3.5 eV. It is already over 1 at 0.3 eV, the lowest energy that is looked at, so no onset is given. A clear window, in which it stays under 1 just above the plasmon, is looked for only where the plasmon lies under 5 eV.", "Between 0.5 and 5 eV, a small sphere of it in water absorbs with its most prominent peak at 2.40 eV, where its cross-section for each volume is 62 μm² per μm³ and ε is −3.6 + 4.2i. The sphere's plasmon needs ε₁ near −3.5 and a small ε₂."]}, "run_times": {"this_property": ["r²SCAN single point with independent-particle optics (4 atoms, 15×15×15 k-mesh, 60 bands, k·p interpolation between the k-points, spin-polarised): 77 s on 4 vCPUs (AMD EPYC)."]}}